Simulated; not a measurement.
{"formula": "Zr5PtGa2", "space_group": "I4/mcm", "property": "magnetic ground state among collinear orders", "method": {"name": "r²SCAN", "program": "dft", "known_error": "On metals with no moment on V to Ni or in an f shell in our tests, it told rightly whether a magnet has a net moment or is an antiferromagnet in 4 of 7, gave moments to 7 of 18 that have no magnetic order, and made weak magnets' moments several times too large. Its competing phases and elements may have used any of our builds. Put on one zero, their energies agreed within 0.13 meV per atom in nine of ten, but about one magnetic run in fifty ended in another state."}, "notes": ["The moments are spins alone, and a site's is that within a sphere whose radius is about 0.4 of its atom's shortest bond.", "A label such as Zr1 counts that element's sites, in the structure's order.", "The values with spin–orbit coupling rest on a further run, with no atom moved and the spins started along c. All the others leave it out.", "r²SCAN can give a metal moments that are too large, or that the real one lacks, and can choose the wrong order."], "caution": "Some of these results are doubtful; see the notes after them.", "values": {"magnetic_order": "antiferromagnetic", "kind_of_order_is_decided_in_this_method": true, "net_moment_μB_per_formula_unit": 0.0, "site_moments_μB": {"Zr1": [0.46, -0.46], "Zr2": [0.09, -0.09]}, "with_spin_orbit": {"sizes_of_spin_moments_μB": {"Zr": {"from": 0.09, "to": 0.45}}}, "without_it_on_the_same_k_points": {"sizes_of_spin_moments_μB": {"Zr": {"from": 0.1, "to": 0.46}}}, "list_of_orders": [{"order": "the ground state's order (spins opposed in none of the Zr1–Zr1 pairs at 4.99 Å and all at 6.44 Å)", "energy_meV_per_magnetic_atom": -14.8}, {"order": "parallel spins", "energy_meV_per_magnetic_atom": 0}, {"order": "spins opposed in half of the Zr1–Zr1 pairs at 4.99 Å and half at 6.44 Å (0.3 μB on Zr)", "energy_meV_per_magnetic_atom": 15.0}, {"order": "spins opposed in half of the Zr1–Zr1 pairs at 4.99 Å and none at 6.44 Å (0.3 μB on Zr)", "energy_meV_per_magnetic_atom": 15.7}]}, "structure": {"cell": {"a": 7.062, "c": 12.888}, "sites": [["Zr", "4c", 0, 0, 0], ["Zr", "16l", 0.1671, 0.6671, 0.1508], ["Pt", "4a", 0, 0, 0.25], ["Ga", "8h", 0.3715, 0.8715, 0]], "relaxed_in": "r²SCAN", "starting_structure": "a calculated one from the Alexandria database"}, "ground_state": {"method": "r²SCAN", "program": "dft", "energy_above_hull_meV_per_atom": 65}, "notes_on_the_results": {"notes": ["By their coarse meshes of k-points, the list's energies can be several meV off.", "Spins are parallel out to 4.99 Å, and opposed in all of the Zr1–Zr1 pairs at 6.44 Å and in none at 7.06 Å. The spins form alternating (001) layers, 6.4 Å apart.", "This is the lowest state found from eight collinear starts. The list's distances and energies, per magnetic atom, are from rougher runs with fewer k-points, on the structure relaxed from parallel spins. With the full k-points, and relaxed only where that promised a gain, this state lies 11.9 meV per magnetic atom below parallel spins. Relaxing this order promised next to no gain, so its structure is the one to which the parallel start relaxed. The list leaves out further states, from +17.2 up. The atoms that count as magnetic here are 1/5 of the Zr."]}}